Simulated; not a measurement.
{"formula": "Ni2GaS3", "space_group": "Cc", "property": "band gap", "method": {"name": "HSE06, without phonons or spin–orbit coupling", "program": "dft", "known_error": "In our tests on 44 magnetic insulators of 3d metals, HSE06 missed the measured gap, mostly an edge of absorption, by 0.7 eV on average, and was usually too wide."}, "notes": ["HSE06's band edges were sought on its k-mesh, at points where the ground state's bands lie at or near their edges, and where its own levels pointed to a narrower gap. So a place that symmetry doesn't fix is usually taken from those bands, and is only rough.", "HSE06 can open a false gap in a magnetic chalcogenide, pnictide or intermetallic compound of V, Cr, Fe, Co or Ni that is really a metal, or make a real gap far too wide: in one of our tests three times the measured one.", "Coordinates of k are in the reciprocal axes of the conventional cell.", "The remaining notes are on the crystal's structure and ground state.", "r²SCAN can give a metal moments that are too large, or that the real one lacks, and can choose the wrong order."], "caution": "The crystal's structure or ground state is in some doubt; see the notes after the results.", "values": {"band_gap_eV": 1.33, "gap_type": "indirect", "valence_top_at": "Γ", "conduction_bottom_at": "zone-boundary point k = (0.5, 0.5, −0.5)", "least_direct_gap_eV": 1.4, "least_direct_gap_at": "near k = (0.27, 0.69, −0.31)"}, "structure": {"cell": {"a": 6.444, "b": 11.017, "c": 6.396, "beta": 110.64}, "sites": [["Ni", "4a", 0.0186, 0.0814, 0.035], ["Ni", "4a", 0, 0.2407, 0.5], ["Ga", "4a", 0.024, 0.4131, 0.0195], ["S", "4a", 0.3941, 0.0878, 0.1319], ["S", "4a", 0.374, 0.2519, 0.6261], ["S", "4a", 0.4006, 0.4166, 0.1614]], "relaxed_in": "r²SCAN", "starting_structure": "a calculated one from the Open Quantum Materials Database"}, "ground_state": {"method": "r²SCAN", "program": "dft", "energy_above_hull_meV_per_atom": 48, "band_gap_eV": 0.0, "magnetic_order": "antiferromagnetic"}, "notes_on_the_results": {"notes": ["The structure was relaxed as a metal's, since r²SCAN leaves it no gap.", "The remaining notes are on the crystal's structure and ground state.", "The ground state's bands, in r²SCAN, touch or overlap only slightly, and that functional can close a real gap."]}, "run_times": {"this_property": ["HSE06 single point with band energies, 2 runs (12 atoms, 84 k-points, spin-polarised): 1.8 min (bands at 1 k-point) and 1.9 min (bands at 12 k-points) on 16 vCPUs (AMD EPYC)."]}}